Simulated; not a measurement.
{"material": "amorphous In₂O₃", "defect": "Mn in place of In", "method": "These results are calculated by density functional theory, in the hybrid HSE06 unless a key names another functional. The film is modelled by 6 periodic cells, with no surface, which were chosen from 8 for a low energy and a wide gap. First the learned potential PET-MAD-S 1.6 quenched them from the melt at about 60 K/ps, with springs to keep hot anions from pairing. r²SCAN then aged each by keeping whichever of over 100 local disturbances lowered it, and r²SCAN+rVV10 relaxed it to zero stress. Plain r²SCAN then relaxed its atoms once more. Each site is a random In atom of a cell. The film only relaxes about the defect, and isn't melted or annealed with it, so an impurity that was there during growth may be bonded otherwise. Our plane-wave PAW DFT code relaxed each charge at fixed volume and spin, first in r²SCAN (500 eV) from distorted starts and from the neighbouring charges' structures, and then in HSE06 (450 eV) from the best of those, at the k-point (¼, ¼, ¼), with Γ too for the band edges. Spin–orbit coupling and zero-point motion are left out. Charged cells have Kumagai and Oba's correction, and vertical levels that of Gake et al., both in our own code, with the film's dielectric constants from perturbation theory in r²SCAN, at Γ in one to three of its cells.", "known_error": "In our tests, mostly on vacancies, H and main-group guests in oxides and nitrides, a site's thermodynamic level in HSE06 moved by 0.05 eV in VASP at the same structures (root mean square), by 0.2 in a cell four times as large, and by 0.2 with 60% more starts, which moved a mean of six sites by 0.1. Most hardly moved, and a few by 1 eV or more. Those starts moved HSE06's vertical levels by 0.4 eV, and formation energies in both HSE06 and r²SCAN by 0.2, apart from two sites in Si₃N₄. Where we compared them, HSE06's gaps of such cells lay from about 1.5 eV under measured ones (SiO₂ and AlN) to about 1 over (Nb₂O₅), so whether a level near an edge is in a real film's gap isn't settled.", "check_against_measurements": "In HSE06, eleven vertical levels in amorphous oxides were 0.9 eV from measured absorption, photoemission and detrapping energies (root mean square), which misses our bar of 0.6, though an absorption also has the attraction that these leave out. The error in a change was 1.2 eV, against 2.1 for predicting none. HSE06's thermodynamic levels in two silicate glasses failed against redox potentials in melts: under 80% of pairs were in order, and changes were worse than predicting none. A melt compensates each charge and these cells don't, and the errors follow the defect's charge, by about 1 eV for each unit.", "definitions": "A level is the Fermi level at which two relaxed charges are equal in energy, whatever barrier lies between them. A vertical level keeps the atoms of its first charge, and has no attraction between electron and hole. Each method's edges are its own highest filled and lowest empty levels of the same cell with nothing added. They can be tail states, and they and the film's own traps can lie on the miscoordinated atoms that a fast quench leaves. U is the level at which a charge gains an electron less that at which it loses one. It is given only at sites where every carrier is on or beside the defect, and the spin on the Mn changes in both steps with no bond between anions made or broken, so its mean needn't be the difference of the mean levels. A carrier counts as spread if under about half of it lies in a sphere of 15 atoms' volume. So small a cell can't hold a shallow, hydrogen-like state. A state with no unpaired electron is spin-restricted. Each method has its own state of each charge, which is the lowest that it found, except that one with a spread carrier has to be 0.7 eV lower to count, and one with a carrier trapped elsewhere 0.5 eV. Charges that weren't tried can be lower, as the film itself can trap further carriers. A bond is any contact within 0.45 Å of the covalent radii's sum that no third atom bridges at over 80°. Formation energies have the Fermi level at the method's own valence edge, and exchange atoms with δ-Mn and tetragonal In. They leave out what the glass itself gained, where undoing the defect shows a gain. If the Mn held all the change, its formal valence would be the charge plus 3. An atom's spin or share is that in its Voronoi cell.", "charges_tried": ["+2", "+1", "0", "−1"], "site": "2 of 6", "place_angstrom": [4.25, 5.98, 6.35], "bonds_of_the_In_that_was_there_in_r2scan": "O at 2.10, O at 2.13, O at 2.15, O at 2.21, O at 2.21, O at 2.35 Å", "the_host_cells_atoms_by_number_of_bonds_in_r2scan": {"In": {"5": 19, "6": 22, "7": 1}, "O": {"3": 18, "4": 45}}, "structure_before_relaxing_made_from_the_r2scan_host": {"lattice_angstrom": [[11.011, 0.068, -0.165], [0.068, 11.144, -0.133], [-0.165, -0.133, 11.095]], "positions_angstrom": {"In1": [7.03, -0.02, 6.07], "In2": [4.35, 1.04, 2.38], "In3": [1.5, 3.74, 6.11], "In4": [4.07, 0.59, 5.66], "In5": [9.76, 1.9, 5.85], "In6": [2.06, 3.99, 1.46], "In7": [8.96, 6.76, 9.19], "In8": [4.43, 3.68, 4.16], "In9": [1.28, 1.37, 3.25], "In10": [10.32, 9.56, 10.02], "In11": [4.22, 0.92, 9.65], "In12": [7.34, 2.62, 3.41], "In13": [8.69, 1.76, 9.04], "In14": [-0.02, 4.13, 9.11], "In15": [7.25, 8.34, 1.1], "In16": [4.7, 8.83, 3.57], "In17": [3.18, 4.11, 9.5], "In18": [10.09, 4.4, 3.82], "In19": [7.63, 0.73, 0.72], "In20": [1.49, 9.85, 4.96], "In21": [9.9, 9.94, 6.85], "In22": [6.92, 6.03, 3.45], "In23": [5.56, 6.45, 9.33], "In24": [1.92, 6.56, 4.07], "In25": [0.68, 6.75, 7.15], "In26": [6.13, 3.58, 0.26], "In27": [6.62, 7.95, 6.31], "In28": [1.81, 6.92, 10.54], "In29": [9.26, 10.92, 3.19], "In30": [5.74, 3.12, 7.5], "In31": [9.79, 3.22, 0.81], "In32": [9.64, 7.81, 4.27], "In33": [10.13, 6.5, 1.19], "In34": [7.06, 9.64, 9.37], "In35": [8.12, 4.97, 6.66], "In36": [1.24, 9.05, 1.87], "In37": [1.43, 0.95, 7.62], "In38": [1.14, 0.89, 10.77], "In39": [4.53, 5.98, 1.22], "In40": [3.15, 8.77, 7.74], "In41": [4.33, 9.76, 0.11], "O42": [5.11, 10.19, 2.05], "O43": [9.52, 5.24, 10.54], "O44": [8.65, 11.01, 9.92], "O45": [2.85, 0.16, 3.95], "O46": [2.54, 7.28, 6.13], "O47": [4.61, 4.86, 8.09], "O48": [2.59, 8.57, 3.64], "O49": [8.52, 7.2, 2.42], "O50": [8.08, 10.14, 1.71], "O51": [0.18, 7.49, 3.02], "O52": [2.35, 1.99, 9.32], "O53": [7.79, 3.33, 7.94], "O54": [5.53, 1.05, 7.16], "O55": [5.88, -0.08, 10.57], "O56": [8.72, 9.61, 4.87], "O57": [3.71, 6.19, 10.29], "O58": [3.35, 0.65, 0.51], "O59": [6.16, 1.99, 1.69], "O60": [5.39, 7.1, 4.83], "O61": [9.91, 8.45, 8.28], "O62": [7.83, 2.53, 10.87], "O63": [9.98, 5.62, 7.68], "O64": [8.27, 4.38, 2.69], "O65": [6.4, 5.63, 0.02], "O66": [8.12, 6.62, 5.2], "O67": [0.27, 2.66, 4.56], "O68": [1.69, 4.87, 7.91], "O69": [3.0, 2.7, 2.93], "O70": [0.55, 10.55, 0.57], "O71": [0.06, 2.7, 7.42], "O72": [5.48, 9.96, 5.2], "O73": [7.41, 9.51, 7.35], "O74": [1.59, 7.82, 8.71], "O75": [5.72, 7.46, 2.23], "O76": [2.99, 4.85, 5.04], "O77": [5.36, 1.8, 4.26], "O78": [8.74, 3.63, 5.21], "O79": [0.32, 10.54, 3.27], "O80": [2.81, 2.13, 6.41], "O81": [2.68, 5.85, 2.25], "O82": [4.92, 7.66, 7.63], "O83": [0.08, 0.13, 6.09], "O84": [0.31, 5.56, 5.18], "O85": [8.73, 0.65, 7.25], "O86": [5.87, 4.4, 5.75], "O87": [5.76, 8.32, 10.48], "O88": [10.94, 4.69, 1.92], "O89": [8.12, 1.07, 4.62], "O90": [10.43, 2.46, 10.0], "O91": [9.04, 1.66, 2.17], "O92": [0.21, 7.83, 0.25], "O93": [3.97, 3.93, 0.47], "O94": [3.68, 10.12, 9.2], "O95": [0.08, 8.41, 5.86], "O96": [0.82, 2.22, 1.38], "O97": [8.41, 8.28, 10.51], "O98": [1.36, 4.76, 10.62], "O99": [7.26, 6.47, 7.96], "O100": [0.39, 10.95, 8.88], "O101": [2.91, 8.42, 0.78], "O102": [5.14, 2.74, 9.5], "O103": [5.55, 4.65, 2.72], "O104": [2.72, 10.44, 6.56], "Mn105": [4.25, 5.98, 6.35]}}, "gap_in_hse06_ev": 2.09, "gap_in_r2scan_ev": 1.08, "levels": [{"charges": "+2/+1", "above_valence_edge_in_hse06_ev": 0.52, "below_conduction_edge_in_hse06_ev": 1.57, "above_valence_edge_in_r2scan_ev": 0.25}, {"charges": "+1/0", "above_valence_edge_in_hse06_ev": 1.21, "below_conduction_edge_in_hse06_ev": 0.88, "above_valence_edge_in_r2scan_ev": 1.06}, {"charges": "0/−1", "above_valence_edge_in_hse06_ev": 2.85, "below_conduction_edge_in_hse06_ev": -0.76, "notes_on_hse06": ["Here it lies above the conduction edge, so charge −1 is at best metastable."]}], "vertical_levels": [{"from_charge": "+2", "to_charge": "+1", "above_valence_edge_in_hse06_ev": 2.05, "below_conduction_edge_in_hse06_ev": 0.04}, {"from_charge": "−1", "to_charge": "0", "above_valence_edge_in_hse06_ev": 1.2, "below_conduction_edge_in_hse06_ev": 0.89}], "u_by_charge_in_hse06_ev": {"+1": 0.68, "0": 1.64}, "states_in_hse06": [{"charge": "+2", "unpaired_electrons": 2, "carriers": "on or beside the defect", "lowest_of_the_charges_tried_at_fermi_levels": "below 0.52 eV", "formation_energy_in_r2scan_ev": -1.92, "correction_included_in_hse06_ev": 0.32, "bonds_of_the_added_Mn": "O at 1.66, O at 1.71, O at 1.72, O at 1.90, O at 1.95 Å", "atoms_with_most_spin": [{"atom": "Mn105", "spin": 2.06}], "other_minima": [{"uncorrected_energy_over_this_in_hse06_ev": 0.18, "unpaired_electrons": 4, "carriers": "some trapped elsewhere in the film"}], "unpaired_electrons_tried_in_either_method": [0, 2, 4], "starts": {"HSE06": 2, "r²SCAN": 16}, "largest_force_ev_per_angstrom": 0.036, "relaxed_positions_of_atoms_that_moved_over_0.15_angstrom": {"In12": [7.25, 2.69, 3.63], "In16": [4.61, 9.0, 3.43], "In22": [7.04, 5.96, 3.31], "In30": [5.78, 3.02, 7.31], "O46": [2.62, 7.16, 6.23], "O47": [4.5, 5.02, 7.56], "O54": [5.55, 0.95, 7.04], "O55": [5.89, 0.08, 10.51], "O60": [5.15, 6.59, 5.24], "O66": [7.97, 6.69, 5.14], "O72": [5.62, 9.61, 5.14], "O75": [5.71, 7.49, 2.38], "O76": [3.14, 4.96, 5.23], "O77": [5.24, 1.73, 4.21], "O78": [8.96, 3.67, 5.29], "O82": [4.73, 7.56, 7.57], "O86": [6.25, 3.91, 5.45], "O102": [5.01, 2.95, 9.27], "Mn105": [4.02, 6.17, 6.39]}}, {"charge": "+1", "unpaired_electrons": 3, "carriers": "on or beside the defect", "lowest_of_the_charges_tried_at_fermi_levels": "above 0.52 eV and below 1.21 eV", "formation_energy_in_r2scan_ev": -1.66, "correction_included_in_hse06_ev": 0.05, "bonds_of_the_added_Mn": "O at 1.89, O at 1.91, O at 1.92, O at 1.94, O at 1.96, O at 2.06 Å", "atoms_with_most_spin": [{"atom": "Mn105", "spin": 3.05}], "other_minima": [{"uncorrected_energy_over_this_in_hse06_ev": 0.07, "unpaired_electrons": 3}], "unpaired_electrons_tried_in_either_method": [1, 3], "starts": {"HSE06": 2, "r²SCAN": 12}, "largest_force_ev_per_angstrom": 0.034, "relaxed_positions_of_atoms_that_moved_over_0.15_angstrom": {"O46": [2.74, 7.08, 6.2], "O47": [4.41, 4.93, 7.91], "O60": [5.17, 7.03, 4.91], "O76": [3.2, 4.88, 5.27], "O81": [2.8, 5.75, 2.4], "O82": [4.87, 7.45, 7.5], "O84": [0.46, 5.45, 5.19], "O86": [5.83, 4.67, 5.87]}}, {"charge": "0", "unpaired_electrons": 4, "carriers": "on or beside the defect", "lowest_of_the_charges_tried_at_fermi_levels": "above 1.21 eV", "formation_energy_in_r2scan_ev": -0.6, "bonds_of_the_added_Mn": "O at 1.87, O at 1.91, O at 1.91, O at 1.92, O at 2.45 Å", "atoms_with_most_spin": [{"atom": "Mn105", "spin": 3.78}], "unpaired_electrons_tried_in_either_method": [0, 2, 4], "starts": {"HSE06": 2, "r²SCAN": 13}, "largest_force_ev_per_angstrom": 0.017, "relaxed_positions_of_atoms_that_moved_over_0.15_angstrom": {"In12": [7.2, 2.75, 3.7], "In27": [6.5, 7.86, 6.34], "O47": [4.64, 4.86, 7.82], "O64": [8.21, 4.4, 2.88], "O73": [7.26, 9.45, 7.36], "O76": [3.13, 4.92, 5.27], "O78": [8.97, 3.65, 5.34], "O82": [4.71, 7.5, 7.59], "O86": [6.24, 4.02, 5.47], "O100": [0.53, 10.95, 8.96], "Mn105": [3.91, 6.1, 6.55]}}, {"charge": "−1", "unpaired_electrons": 5, "carriers": "on or beside the defect", "correction_included_in_hse06_ev": 0.17, "bonds_of_the_added_Mn": "O at 2.10, O at 2.10, O at 2.14, O at 2.20, O at 2.29 Å", "atoms_with_most_spin": [{"atom": "Mn105", "spin": 4.63}], "other_minima": [{"uncorrected_energy_over_this_in_hse06_ev": 0.17, "unpaired_electrons": 5, "carriers": "some away from the defect"}, {"uncorrected_energy_over_this_in_hse06_ev": 0.17, "unpaired_electrons": 3, "carriers": "some away from the defect"}], "unpaired_electrons_tried_in_either_method": [1, 3, 5], "starts": {"HSE06": 4, "r²SCAN": 14}, "largest_force_ev_per_angstrom": 0.016, "relaxed_positions_of_atoms_that_moved_over_0.15_angstrom": {"O86": [6.03, 4.31, 5.7]}}]}